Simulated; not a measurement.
{"formula": "LaNiIrO6", "space_group": "P312", "property": "electric field gradients and quadrupole couplings", "method": {"name": "r²SCAN+U (U = 2.4 eV on Ni)", "program": "our DFT code", "known_error": "These runs use our DFT code's usual PAW data, as the ground state did."}, "notes": ["The gradients are for atoms at rest. Vzz is the tensor's principal value of largest size. A coupling is the size of eQVzz/h, for the isotope's tabulated quadrupole moment Q (Stone, IAEA, INDC(NDS)-0833, 2021).", "Spin–orbit coupling is left out, which can move the gradients at and beside Ir. In our tests it moved some heavy elements' by next to nothing, and Bi's in Bi₂Se₃ by over half.", "The gradient at Ir depends on how its open d shell is filled, which spin–orbit coupling, left out here, can change. In our tests on four salts of Fe with nearly degenerate d orbitals, the splittings were mostly 1.6 to 3 times too large.", "The remaining notes are on the crystal's structure and ground state.", "With spin–orbit coupling a gap in r²SCAN+U is usually too narrow, so it needn't be nearer the real one than the gap without.", "The magnetic orders were compared without spin–orbit coupling, which is strong on Ir, and can change which is lowest.", "r²SCAN+U can choose the wrong magnetic order, or give one to a crystal that really has none."], "caution": "The crystal's structure or ground state is in some doubt; see the notes after the results.", "structure": {"cell": {"a": 5.102, "c": 5.193}, "sites": [["La", "1a", 0, 0, 0], ["Ni", "1d", "1/3", "2/3", 0.5], ["Ir", "1f", "2/3", "1/3", 0.5], ["O", "6l", 0.3718, 0.0044, 0.7056]], "relaxed_in": "r²SCAN+U (U = 2.4 eV on Ni)", "starting_structure": "a calculated one from the Alexandria database"}, "values": {"sites": {"La": {"Vzz_1e21_V_per_m2": -11.4, "asymmetry": 0.02, "isotope": "139La", "quadrupole_coupling_size_MHz": 56.6, "highest_NQR_line_MHz": 12.1}, "Ni": {"Vzz_1e21_V_per_m2": 6.45, "asymmetry": 0.01, "isotope": "61Ni", "quadrupole_coupling_size_MHz": 25.3, "highest_NQR_line_MHz": 12.6}, "Ir": {"Vzz_1e21_V_per_m2": -8.57, "asymmetry": 0.74, "Vzz_axis": "at 84° to its shortest bond (to O)", "isotope": "191Ir", "quadrupole_coupling_size_MHz": 169, "highest_NQR_line_MHz": 91.9}, "O": {"Vzz_1e21_V_per_m2": -7.04, "asymmetry": 0.68, "isotope": "17O", "quadrupole_coupling_size_MHz": 4.36, "highest_NQR_line_MHz": 1.22}}}, "ground_state": {"method": "r²SCAN+U", "program": "our DFT code", "energy_above_hull_meV_per_atom": 42, "magnetic_order": "antiferromagnetic", "kind_of_order_is_decided_in_this_method": false}, "notes_on_the_results": {"notes": ["By Löwdin's projections in our DFT code, Ir's d orbitals hold 6.55 electrons, and dxy + dx²−y² − (dxz + dyz)/2 − dz² is −0.03, with z along the axis of Vzz. These counts move charge from anions to cations, so they compare only between sites with like neighbours, and to about 0.03 electron. A positive imbalance makes Vzz more positive, but uneven p orbitals, which aren't counted, often outweigh it.", "The gradient at Ir is less sure than the known error says.", "The gradient at Ni is less sure than the known error says. In our repeats of gradients over 0.3 × 10²¹ V/m² that passed our other checks, our DFT code's and VASP's sizes differed by over a quarter at 17 of 48 sites of Ni, against 4% of the sites of most other elements.", "The gradients are those of the magnetic state, whose order, uneven filling of the orbitals or slight distortion can give a site a gradient or an asymmetry that the structure's symmetry forbids. Where it makes a site's atoms differ, the largest is given. Vzz runs from −7.04 to +6.21 at O. An NQR line leaves out the hyperfine field of that order, which would split it.", "The remaining notes are on the crystal's structure and ground state.", "The magnetic order is undecided, since the states that were compared may fill their orbitals differently.", "In its magnetic order, a distortion strains the crystal by up to 1.6% and shifts atoms by up to 0.06 Å, which is averaged out in the structure that is given.", "The electrons with a U may settle in several states, and this is the lowest that a search found in this cell.", "The crystal has moments on Ir, which has no U, and in our tests on such compounds the gap in r²SCAN+U was typically a third of HSE06's."]}, "run_times": {"this_property": ["Our DFT code, r²SCAN+U single point with electric field gradients (18 atoms, 256 k-points, spin-polarised): 77 s on 16 vCPUs (Intel Xeon).", "Our DFT code, r²SCAN+U single point (18 atoms, 256 k-points, spin-polarised): 53 s on 16 vCPUs (AMD EPYC).", "Together these used 35 vCPU-minutes."]}}